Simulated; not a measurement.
{"formula": "TaNbMnB4", "space_group": "Imm2", "property": "Bader charges", "method": {"name": "r²SCAN, with Bader's analysis of the density", "program": "our DFT code", "known_error": "In our tests on over 100 crystals, our DFT code's and VASP's mean charges of an element differed by 0.01 e in the median, and by about 0.3 e at most, in perchlorates, where our DFT code's match a calculation with all the electrons."}, "notes": ["Sites are numbered by element in the order of the structure's list, and are given only where an element's atoms differ by 0.05 e or more.", "A Bader charge is not an oxidation state: in a salt it's usually smaller, and in an alloy it also counts how the atoms share the space.", "Our own script averages the atoms' charges, and gives any maximum of the density on a bond between two like atoms of a non-metal or metalloid to those atoms.", "Electrons between the atoms, as in an electride, count as an atom's unless the density has a maximum there.", "The values leave out spin–orbit coupling.", "The remaining notes are on the crystal's structure and ground state.", "r²SCAN can give a metal moments that are too large, or that the real one lacks, and can choose the wrong order."], "values": {"mean_charges_e": {"Ta": 1.3, "Nb": 1.47, "Mn": 0.63, "B": -0.85}, "charges_of_unlike_sites_e": {"B1": -0.78, "B2": -1.02, "B3": -0.76, "B4": -0.84}, "mean_basin_volumes_Å3": {"Ta": 12.6, "Nb": 11.0, "Mn": 10.1, "B": 8.6}}, "structure": {"cell": {"a": 3.063, "b": 3.236, "c": 13.722}, "sites": [["Ta", "2a", 0, 0, 0], ["Nb", "2b", 0, 0.5, 0.3081], ["Mn", "2a", 0, 0, 0.6287], ["B", "2a", 0, 0, 0.172], ["B", "2a", 0, 0, 0.4443], ["B", "2b", 0, 0.5, 0.7397], ["B", "2b", 0, 0.5, 0.8744]], "relaxed_in": "r²SCAN", "starting_structure": "a calculated one from the Open Quantum Materials Database"}, "ground_state": {"method": "r²SCAN", "program": "our DFT code", "energy_above_hull_meV_per_atom": 24, "magnetic_order": "ferromagnetic"}, "run_times": {"this_property": ["Our DFT code, r²SCAN single point with Bader charges (7 atoms, 1,280 k-points, spin-polarised): 31 s on 16 vCPUs (AMD EPYC)."]}}